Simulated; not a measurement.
{"formula": "Mg2Si", "space_group": "Fm-3m", "property": "the cohesive energy, and the share of it that comes from correlation", "method": {"name": "AFQMC on cohesion, starting from the crystal as relaxed in r²SCAN", "program": "Our DFT code; VASP 6.6.1", "as_run": ["Our DFT code calculated the energy by auxiliary-field quantum Monte Carlo (AFQMC) for the structure that r²SCAN relaxed, in a supercell of 12 atoms at one k-point, with a basis made from PBEsol's orbitals. VASP carried it to the infinite crystal by the random-phase approximation (RPA) on Hartree–Fock orbitals."], "by_quantity": ["cohesive energy: AFQMC"], "in_general": "Auxiliary-field quantum Monte Carlo (AFQMC), without a constraint, in a supercell of up to 168 electrons, carried to the infinite crystal by Hartree–Fock and the random-phase approximation (RPA). It leaves out vibrations and spin–orbit coupling. Our DFT code does the random walk, with harder atomic datasets than a ground state's, at their own cutoff. VASP gives Hartree–Fock and the RPA. Our own scripts choose the supercells, extrapolate in the basis and the k-mesh, and add the parts.", "caveats": ["The error is judged from tests against measurements, the walk's noise and the supercell's shape."]}, "notes": ["Our DFT code calculated the energy by auxiliary-field quantum Monte Carlo (AFQMC) for the structure that r²SCAN relaxed, in a supercell of 12 atoms at one k-point, with a basis made from PBEsol's orbitals. VASP carried it to the infinite crystal by the random-phase approximation (RPA) on Hartree–Fock orbitals.", "The error is judged from tests against measurements, the walk's noise and the supercell's shape. Much of it cancels between two forms of one formula, whose corrections have differed by about 0.02 eV per atom in our runs. The walk had 104 orbitals, and was carried to a complete basis by walking with more for each electron in a cell of 3 atoms."], "caution": "Some of these results are doubtful; see the notes after them.", "values": {"cohesive_energy_by_AFQMC_in_eV_per_atom": 2.83, "correction_by_AFQMC_to_the_cohesive_energy_in_eV_per_atom": -0.07, "share_of_the_cohesive_energy_that_comes_from_correlation_in_%": 42}, "structure": {"cell": {"a": 6.338}, "sites": [["Mg", "8c", 0.25, 0.25, 0.25], ["Si", "4a", 0, 0, 0]], "relaxed_in": "r²SCAN", "starting_structure": "a measured one from the Crystallography Open Database"}, "notes_on_the_results": {"notes": ["Cohesive energy by AFQMC: 2.83 ± 0.06 eV per atom, from free atoms that are calculated in the same way, without zero-point motion.", "r²SCAN itself gives 2.90 eV per atom, so the correction by AFQMC is −0.07 ± 0.06.", "That correction is under twice its error, so it doesn't quite settle whether the two methods disagree.", "On the same structure, Hartree–Fock gives 1.63 eV per atom, and with the RPA's correlation on its orbitals it gives 2.57. The walk adds 0.26 to that, since the RPA overstates the free atoms' correlation more than the crystal's. So correlation gives 42 ± 1% of the cohesive energy."], "on_the_method": {"uncertainty_of_the_calculation": {"cohesive energy": "0.06 eV per atom"}}}, "run_times": {"this_calculation": ["Our DFT code, PBEsol ground state (3 atoms, 4×4×4 k-mesh): 1 s on 4 vCPUs (Intel Xeon).", "Our DFT code, free-projection AFQMC energy with its PBEsol orbitals, 4 runs (1 k-point): from 6 s (3 atoms, 8 correlated electrons, 26 orbitals, statistical error of 0.9 meV per atom) to 5.7 min (12 atoms, 32 correlated electrons, 104 orbitals, statistical error of 0.6 meV per atom) on 16 vCPUs (Intel Xeon), summing to 6.8 min."]}}